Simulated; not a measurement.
{"formula": "Ba3SrMo4O16", "space_group": "P1", "property": "surface energy and band edges", "of": {"face": "(0 1 -1)", "terminations": ["2 Ba, with 2 O at 0.22 Å beneath it as cut", "BaSr, with 2 O at 0.25 Å beneath it as cut"]}, "method": {"name": "r²SCAN on a slab, with HSE06 for the band edges that are marked so", "program": "dft", "known_error": "In our tests on ten faces, ionisation energies were on average 0.4 eV off in HSE06 and 0.8 in r²SCAN, and up to 1.1 and 1.7 too low (MgO), and seven faces' affinities 0.3 and 0.4 eV off on average, and up to 0.9 and 1.2; the surface energy is untested."}, "notes": ["The cut breaks 11.8 Ba–O (2.71 to 2.79 Å) and 3.9 Sr–O (2.65 to 2.69 Å) bonds per nm², for the two new faces together.", "The slab's two sides differ, so its energy and stress are their means, and any pair of numbers is in the order of the terminations.", "The slab is bare and stoichiometric. A learned potential (PET-OMat) chose its cut and starting positions, from which r²SCAN relaxed it, with its middle held. A reconstruction may have been missed.", "The remaining notes are on the crystal's structure and ground state.", "In a wide-gap oxide of Ti, V, Nb, Ta, Mo or W, the gap in r²SCAN is typically 0 to 15% below the measured edge of absorption, by our tests."], "structure": {"cell": {"a": 5.561, "b": 7.418, "c": 10.814, "alpha": 72.61, "beta": 75.07, "gamma": 68}, "sites": [["Ba", "1a", 0, 0, 0], ["Ba", "1a", 0.0032, 0.5022, 0.4957], ["Ba", "1a", 0.7504, 0.6244, 0.8725], ["Sr", "1a", 0.7507, 0.1268, 0.3742], ["Mo", "1a", 0.2505, 0.3705, 0.1279], ["Mo", "1a", 0.2509, 0.8815, 0.6182], ["Mo", "1a", 0.5009, 0.755, 0.2526], ["Mo", "1a", 0.5023, 0.2474, 0.743], ["O", "1a", 0.0366, 0.1095, 0.5401], ["O", "1a", 0.0513, 0.6073, 0.0522], ["O", "1a", 0.081, 0.1981, 0.1547], ["O", "1a", 0.1098, 0.6926, 0.6445], ["O", "1a", 0.1848, 0.8163, 0.3503], ["O", "1a", 0.19, 0.3037, 0.8444], ["O", "1a", 0.2941, 0.8854, 0.774], ["O", "1a", 0.3152, 0.3676, 0.2806], ["O", "1a", 0.461, 0.7572, 0.0948], ["O", "1a", 0.4605, 0.2431, 0.5867], ["O", "1a", 0.5539, 0.3141, 0.0201], ["O", "1a", 0.5649, 0.8333, 0.5175], ["O", "1a", 0.6545, 0.4285, 0.7215], ["O", "1a", 0.6596, 0.9318, 0.2333], ["O", "1a", 0.6961, 0.5156, 0.3288], ["O", "1a", 0.7055, 0.0152, 0.8218]], "relaxed_in": "r²SCAN", "starting_structure": "a calculated one from the Materials Project", "slab": {"atoms": 96, "thickness_A": 20.4, "surface_cell": {"a": 5.56, "b": 13.75, "gamma": 90.0}}}, "values": {"mean_surface_energy_J_per_m2": 0.55, "ionisation_energy_eV": [5.71, 6.15], "electron_affinity_eV": [1.3, 1.74], "ionisation_energy_hse06_eV": [6.45, 6.91], "electron_affinity_hse06_eV": [0.97, 1.42], "mean_tensile_surface_stress_averaged_over_directions_N_per_m": 0.1, "outer_atoms_move_out_from_slab_middle_A": [{"Ba": -0.22}, {"Sr": -0.42, "Ba": -0.24}]}, "ground_state": {"method": "r²SCAN", "program": "dft", "energy_above_hull_meV_per_atom": 5, "magnetic_order": "none"}, "run_times": {"this_property": ["The learned potential PET-OMat, first guess at the structure, which DFT may not use (24 atoms): 14 s on 4 vCPUs (Intel Xeon).", "The learned potential PET-OMat, screening and relaxations of candidate slabs, 3 runs (at most 128 atoms): from 2.4 min (1 face) to 11 min (20 faces) on 16 vCPUs, summing to 18 min.", "r²SCAN single point, 19 runs: from 16 s (24 atoms, 32 k-points) to 2.2 min (96 atoms, 8 k-points, cell with vacuum) on 16 vCPUs, summing to 15 min.", "r²SCAN relaxation in a fixed cell, 8 runs (cell with vacuum): from 37 s (48 atoms, 6 k-points, 6 steps) to 2.6 min (96 atoms, 6 k-points, 6 steps) on 16 vCPUs, summing to 10 min.", "r²SCAN single point with band energies, 4 runs (cell with vacuum): from 2.2 min (72 atoms, 8 k-points, bands at 22 k-points) to 4.8 min (96 atoms, 8 k-points, bands at 22 k-points) on 16 vCPUs (Intel Xeon), summing to 15 min.", "r²SCAN single point with band energies (24 atoms, 18 k-points, bands at 1 k-point): 26 s on 4 vCPUs (Intel Xeon).", "HSE06 single point with band energies (24 atoms, 18 k-points, bands at 3 k-points): 58 s on 16 vCPUs (Intel Xeon).", "HSE06 single point, 4 runs (cell with vacuum): from 1.7 min to 4.2 min (both of those: 48 atoms, 6 k-points) on 16 vCPUs (Intel Xeon), summing to 11 min.", "Together these used 18 vCPU-hours.", "These runs were for 4 cuts of its faces together."]}}